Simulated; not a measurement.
{"formula": "C16H10Se4", "space_group": "P2_1/c", "property": "spin–orbit splittings at the band edges", "method": {"name": "r²SCAN with spin–orbit coupling", "program": "dft", "known_error": "In our tests on 11 semiconductors with no atom heavier than tellurium, r²SCAN's split-off energies were typically 5% under the measured ones (in Carrier and Wei, arXiv:cond-mat/0403409), while its gaps are usually too narrow, and its spin splittings have had only one test against measurement (Sakano et al., arXiv:1205.3005)."}, "notes": ["The bands, and so the gap, were made self-consistent with spin–orbit coupling, with no atom moved.", "The crystal has an inversion, which with time reversal keeps every level twofold, so no band's spins are split.", "Coordinates of k are in the reciprocal axes of the conventional cell."], "caution": "The crystal's structure or ground state is in some doubt; see the notes after the results.", "values": {"r²SCAN_gap_without_the_coupling_eV": 1.05, "r²SCAN_gap_with_the_coupling_eV": 1.05, "valence_top_at": "zone-boundary point k = (0.5, 0.5, −0.5)", "conduction_bottom_at": "Γ", "valence_spin_splitting_meV": 0, "valence_spin_splitting_coefficient_α_eV_Å": 0, "conduction_spin_splitting_meV": 0, "conduction_spin_splitting_coefficient_α_eV_Å": 0}, "structure": {"cell": {"a": 9.599, "b": 12.983, "c": 5.731, "beta": 92.1}, "sites": [["C", "4e", 0.0242, 0.1193, 0.4322], ["C", "4e", 0.0818, 0.1589, 0.6393], ["C", "4e", 0.1081, 0.0695, 0.2763], ["C", "4e", 0.2241, 0.1492, 0.6895], ["C", "4e", 0.251, 0.0571, 0.3265], ["C", "4e", 0.3083, 0.098, 0.5351], ["C", "4e", 0.3373, 0.4994, 0.6646], ["C", "4e", 0.4617, 0.0294, 0.0819], ["H", "4e", 0.0166, 0.1974, 0.7623], ["H", "4e", 0.0636, 0.04, 0.1132], ["H", "4e", 0.0868, 0.6263, 0.1085], ["H", "4e", 0.2692, 0.1806, 0.8505], ["H", "4e", 0.4182, 0.0873, 0.5794], ["Se", "4e", 0.2646, 0.6304, 0.5684], ["Se", "4e", 0.45, 0.6562, 0.3149]], "relaxed_in": "r²SCAN+rVV10", "starting_structure": "a measured one from the Crystallography Open Database"}, "ground_state": {"method": "r²SCAN+rVV10", "program": "dft", "energy_above_hull_meV_per_atom": 230, "magnetic_order": "none"}, "notes_on_the_results": {"notes": ["Without the coupling, neither edge is a threefold level that lies clear of the other bands, so no split-off energy is given.", "The remaining notes are on the crystal's structure and ground state.", "Its volume ends 6% smaller than in the measured structure from which it began. The calculation leaves out thermal and zero-point expansion.", "In our tests on crystals of molecules, so narrow a gap in r²SCAN+rVV10 was typically 25 to 40% narrower than HSE06's, which may itself be too narrow."]}, "run_times": {"this_property": ["r²SCAN single point, 2 runs (60 atoms): 13 s (20 k-points) and 17 s (60 k-points) on 16 vCPUs.", "r²SCAN single point with band energies, 3 runs (60 atoms, 20 k-points): from 18 s (bands at 45 k-points) to 54 s (bands at 64 k-points) on 16 vCPUs (Intel Xeon), summing to 92 s.", "r²SCAN+SOC single point with band energies (60 atoms, 20 k-points, with a search for the band edges over many further k-points): 36 s on 16 vCPUs (Intel Xeon).", "Together these used 42 vCPU-minutes."]}}